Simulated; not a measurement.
{"formula": "Bi2SbS4I", "space_group": "C2/m", "property": "electric field gradients and quadrupole couplings", "method": {"name": "r²SCAN+rVV10", "program": "dft", "known_error": "In our tests on 74 crystals, 83 quadrupole couplings of various elements lay typically 10% from the measured ones, and within 25% four times in five, though small ones can be far off."}, "notes": ["The gradients are for atoms at rest. Vzz is the tensor's principal value of largest size. A coupling is the size of eQVzz/h, for the isotope's tabulated quadrupole moment Q (Stone, IAEA, INDC(NDS)-0833, 2021, and for Bi arXiv:2503.19488). A site's number counts its element's sites in the structure's order. The gradients are calculated with harder PAW data than usual, which can change the gradients at elements other than Bi by about a tenth.", "Spin–orbit coupling is left out, which can move the gradients at and beside Bi, Sb and I. In our tests it moved some heavy elements' by next to nothing, and Bi's in Bi₂Se₃ by over half.", "The remaining notes are on the crystal's structure and ground state.", "The ground state's two gaps alone don't show whether spin–orbit coupling has inverted the bands.", "Without spin–orbit coupling, the gap in r²SCAN+rVV10 of a compound of Pb, Bi or Po can be far wider than the real one, as it is in PbTe and Bi₂Te₃.", "With spin–orbit coupling a gap in r²SCAN+rVV10 is usually too narrow, unless the bands are inverted, so it needn't be nearer the real one than the gap without."], "caution": "Some of these results are doubtful; see the notes after them.", "structure": {"cell": {"a": 12.906, "b": 3.971, "c": 9.054, "beta": 114.21}, "sites": [["Bi", "4i", 0.2152, 0, 0.7481], ["Sb", "2a", 0, 0, 0], ["S", "4i", 0.1665, 0, 0.3101], ["S", "4i", 0.3741, 0, 0.0593], ["I", "2d", 0, 0.5, 0.5]], "relaxed_in": "r²SCAN+rVV10", "starting_structure": "a calculated one from the Alexandria database"}, "values": {"sites": {"Bi": {"Vzz_1e21_V_per_m2": 21.4, "asymmetry": 0.72, "Vzz_axis": "at 69° to its shortest bond (to S)", "isotope": "209Bi", "quadrupole_coupling_size_MHz": 219, "highest_NQR_line_MHz": 34.9}, "Sb": {"Vzz_1e21_V_per_m2": -4.68, "asymmetry": 0.41, "isotope": "121Sb", "quadrupole_coupling_size_MHz": 61.5, "highest_NQR_line_MHz": 17.9}, "S1": {"Vzz_1e21_V_per_m2": 4.16, "asymmetry": 0.89, "isotope": "33S", "quadrupole_coupling_size_MHz": 6.98, "highest_NQR_line_MHz": 3.92}, "S2": {"Vzz_1e21_V_per_m2": -0.46, "asymmetry": 0.95, "isotope": "33S", "quadrupole_coupling_size_MHz": 0.765, "highest_NQR_line_MHz": 0.436}, "I": {"Vzz_1e21_V_per_m2": 27.3, "asymmetry": 0.92, "isotope": "127I", "quadrupole_coupling_size_MHz": 454, "highest_NQR_line_MHz": 122}}}, "ground_state": {"method": "r²SCAN+rVV10", "program": "dft", "energy_above_hull_meV_per_atom": 47, "magnetic_order": "none"}, "notes_on_the_results": {"notes": ["By Löwdin's projections, Bi's p orbital along the axis of Vzz holds 0.69 electrons, and the two across it 0.76 each on average. These counts move charge from anions to cations, so they compare only between sites with like neighbours, and to about 0.03 electron. In our tests an imbalance of under 0.2 electron followed the gradient poorly.", "Where the asymmetry is near 1, Vzz's sign and axis say little."]}, "run_times": {"this_property": ["r²SCAN+rVV10 single point with electric field gradients (8 atoms, 200 k-points, 800 eV cutoff): 88 s on 4 vCPUs (Intel Xeon).", "r²SCAN+rVV10 single point (8 atoms, 200 k-points): 48 s on 4 vCPUs (Intel Xeon).", "Together these used 9.1 vCPU-minutes."]}}